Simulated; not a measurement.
{"formula": "Bi8AuAsCl9", "space_group": "P2_1/c", "property": "Mössbauer parameters", "of": {"nucleus": "197Au"}, "method": {"name": "r²SCAN+rVV10", "program": "dft", "known_error": "Those of linear gold(I) were 11 to 38% too small, and those of square-planar gold(III) up to 1.9 mm/s off, most of all where the measured one is near zero."}, "notes": ["Spin–orbit coupling is left out, which can move the gradients at and beside Bi and Au. In our tests it moved some heavy elements' by next to nothing, and Bi's in Bi₂Se₃ by over half.", "The remaining notes are on the crystal's structure and ground state.", "Without spin–orbit coupling, the gap in r²SCAN+rVV10 of a compound of Pb, Bi or Po can be far wider than the real one, as it is in PbTe and Bi₂Te₃.", "With spin–orbit coupling a gap in r²SCAN+rVV10 is usually too narrow, so it needn't be nearer the real one than the gap without."], "caution": "The crystal's structure or ground state is in some doubt; see the notes after the results.", "structure": {"cell": {"a": 10.275, "b": 14.847, "c": 14.122, "beta": 93.79}, "sites": [["Bi", "4e", 0.0323, 0.1392, 0.1892], ["Bi", "4e", 0.053, 0.6414, 0.6834], ["Bi", "4e", 0.2177, 0.0505, 0.5253], ["Bi", "4e", 0.3027, 0.6512, 0.975], ["Bi", "4e", 0.3245, 0.0141, 0.0443], ["Bi", "4e", 0.3815, 0.5706, 0.1788], ["Bi", "4e", 0.4102, 0.1878, 0.4313], ["Bi", "4e", 0.4507, 0.139, 0.6516], ["Au", "4e", 0.3652, 0.0061, 0.3656], ["As", "4e", 0.2123, 0.0052, 0.2146], ["Cl", "4e", 0.0121, 0.6277, 0.1279], ["Cl", "4e", 0.0222, 0.6366, 0.871], ["Cl", "4e", 0.1475, 0.0078, 0.8243], ["Cl", "4e", 0.1684, 0.1672, 0.0141], ["Cl", "4e", 0.1699, 0.6462, 0.5084], ["Cl", "4e", 0.2207, 0.2491, 0.758], ["Cl", "4e", 0.2585, 0.7406, 0.7486], ["Cl", "4e", 0.4961, 0.1027, 0.8761], ["Cl", "4e", 0.4955, 0.1323, 0.1203]], "relaxed_in": "r²SCAN+rVV10", "starting_structure": "a calculated one from the Materials Project"}, "values": {"sites": {"Au": {"isomer_shift_mm_per_s": null, "quadrupole_splitting_mm_per_s": -2.65, "Vzz_1e21_V_per_m2": -25.0, "asymmetry": 0.03, "Vzz_axis": "towards a neighbouring As"}}}, "ground_state": {"method": "r²SCAN+rVV10", "program": "dft", "energy_above_hull_meV_per_atom": 0, "magnetic_order": "none"}, "notes_on_the_results": {"notes": ["The parameters are for atoms at rest. Velocities are for the γ ray of 77.3 keV. The splitting has the sign of eQVzz, for the ground level's tabulated quadrupole moment Q of +547 mb (Stone, IAEA, INDC(NDS)-0833, 2021).", "At Au the isomer shift comes out as +2.16 mm/s.", "By Löwdin's projections in the DFT code, Au's d orbitals hold 9.65 electrons, and dxy + dx²−y² − (dxz + dyz)/2 − dz² is −0.14, with z along the axis of Vzz. These counts move charge from anions to cations, so they compare only between sites with like neighbours, and to about 0.03 electron. A positive imbalance makes Vzz more positive, but uneven p orbitals, which aren't counted, often outweigh it.", "The isomer shift is against a source in Pt, from the density at the nucleus by a straight line that is fitted to the measured shifts of 12 sites. It misses those by nearly a fifth of their range, so the shift isn't given as a value.", "The remaining notes are on the crystal's structure and ground state.", "The ground state's band edges weren't searched for again with spin–orbit coupling, so its gap with that may be too wide."]}, "run_times": {"this_property": ["r²SCAN+rVV10 single point with electric field gradients (76 atoms, 24 k-points): 63 s on 16 vCPUs (Intel Xeon).", "r²SCAN+rVV10 single point (76 atoms, 24 k-points): 4.8 min on 16 vCPUs (Intel Xeon).", "Together these used 93 vCPU-minutes."]}}